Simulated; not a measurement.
{"formula": "TiRu7O16", "space_group": "Immm", "property": "lattice thermal conductivity", "of": {"temperature_K": 600}, "method": {"name": "the phonons' Boltzmann equation with three-phonon, four-phonon and isotope scattering but none by electrons or spins, and wave-like tunnelling between branches, on forces from r²SCAN", "program": "The DFT code, phono3py 4.13 and FourPhonon 1.3, with our own scripts for the force constants", "known_error": "In our test on six metals, against the lattice's part in published calculations that have the electrons' scattering, three came within 15% and three were about 2 to 4 times too high, and four carbides and nitrides that we checked for their high values were 4 to 9 times too high."}, "notes": ["The conductivity is the ordered model's. Scattering by disorder is left out, so the disordered alloy's may be several times lower, above all where it mixes unlike masses.", "The conductivity is a mean over directions, for the perfect lattice as it is at 0 K, whether or not that survives to this temperature.", "The force constants were fitted to the forces in 58 randomly displaced supercells, without the long-range forces of Born charges, which need a gap.", "The forces are those of the ferrimagnetic state that was calculated, at 0 K. Heat that the spins carry is left out, and so is their scattering of phonons. That scattering would lower the lattice's part, above all where the spins are disordered.", "In r²SCAN the crystal has no gap, or one of under 0.1 eV. Heat that electrons carry, which is most of a good metal's, is left out, and so is their scattering of phonons. In our test, InAs, InSb and black phosphorus, whose calculated gaps are under 0.1 eV, came within 13% of their measured conductivities. Cu, TiC and θ-TaN came within 15% of the lattice's part in published calculations that have that scattering, but W was 4 times as high. Al was about 2 to 3.5 times as high as published even without it. TiN, HfN, TaC and NbC, which were checked for their high values, were 4 to 9 times as high as published lattice parts.", "The strongest bonds set the cubic forces' share, which says little of a loosely held atom.", "The carriers' medians are weighted by the heat that each mode carries, and that of the free path needn't be the product of the other two. These medians follow whichever modes still carry the heat, so more scattering can raise them.", "Branches are counted from the lowest at each wavevector.", "The phonons' mesh has 294 wavevectors, and a listed mode's share of the heat is that of all its equivalent wavevectors together. The modes nearest Γ also stand for the longer waves that the mesh misses, so their shares, and those of the lowest frequencies, depend on the mesh.", "Tunnelling between branches is in the conductivity, and is left out of the shares of the heat and of the medians. Tunnelling isn't calculated again for any figure in grains, with one isotope or without four-phonon scattering.", "The grains' walls are taken to scatter every phonon.", "This cell is nearly made up of copies of a smaller one, whose branches it folds together, so tunnelling's share isn't settled. In our test, on structures that a learned potential relaxed and with its forces, practically pure MgO, Si and AlN in cells of 16 to 64 atoms got 11 to 25% less conductivity than in their own cells, and up to 22% of it counted as tunnelling, against under 1%.", "The heat capacity and the diffusivity too are the vibrations' alone.", "The supercells' electrons are smeared by 0.2 eV, which weakens any anomaly that comes from the Fermi surface.", "Wavevectors q are in the reciprocal axes of the conventional cell.", "The remaining notes are on the crystal's structure and ground state.", "Without a U, r²SCAN can turn an insulating oxide or halide with moments into a metal.", "r²SCAN can give a metal moments that are too large, or that the real one lacks, and can choose the wrong order."], "caution": "Some of these results are doubtful; see the notes after them.", "values": {"conductivity_W_per_m_K": 7.0, "conductivity_by_axis_W_per_m_K": {"a": 6.4, "b": 6.5, "c": 8.0}, "isotopically_pure_conductivity_W_per_m_K": 7.0, "conductivity_in_100_nm_grains_W_per_m_K": 4.8, "lattice_thermal_diffusivity_mm2_per_s": 1.9, "isochoric_heat_capacity_MJ_per_m3_K": 3.61, "heat_carriers": {"median_free_path_nm": 35, "median_speed_km_per_s": 4.1, "median_lifetime_ps": 6.1, "percent_of_heat_capacity_that_carries_half_the_heat": 0.36}, "frequency_below_which_heat_is_carried_cm-1": {"50%": 73, "90%": 216}, "percent_of_heat_by_frequency_cm-1": {"0 to 50": 31, "50 to 100": 35, "100 to 150": 12, "150 to 200": 9, "200 to 250": 6, "250 to 300": 3, "over 300": 4}, "percent_of_heat_by_branch": {"1": 29, "2": 24, "3": 17, "4": 4, "5": 2, "6": 2, "7 to 72": 21}, "modes_that_carry_the_most_heat": [{"branch": 2, "at": "q = (1/7, 0, 0)", "equivalent_wavevectors": 2, "frequency_cm-1": 32, "speed_km_per_s": 4.2, "lifetime_ps": 86, "percent_of_heat": 4.7}, {"branch": 2, "at": "q = (0, 0, 1/3)", "equivalent_wavevectors": 2, "frequency_cm-1": 41, "speed_km_per_s": 4.5, "lifetime_ps": 58, "percent_of_heat": 4.6}, {"branch": 1, "at": "q = (0, 1/7, 1/3)", "equivalent_wavevectors": 4, "frequency_cm-1": 45, "speed_km_per_s": 4.2, "lifetime_ps": 42, "percent_of_heat": 4.5}, {"branch": 1, "at": "q = (0, 1/7, 0)", "equivalent_wavevectors": 2, "frequency_cm-1": 18, "speed_km_per_s": 2.4, "lifetime_ps": 190, "percent_of_heat": 3.5}, {"branch": 3, "at": "q = (1/7, 1/7, 0)", "equivalent_wavevectors": 4, "frequency_cm-1": 71, "speed_km_per_s": 6.6, "lifetime_ps": 14, "percent_of_heat": 3.2}, {"branch": 1, "at": "q = (1/7, 0, 0)", "equivalent_wavevectors": 2, "frequency_cm-1": 19, "speed_km_per_s": 2.5, "lifetime_ps": 150, "percent_of_heat": 2.9}, {"branch": 1, "at": "q = (1/7, 1/7, 0)", "equivalent_wavevectors": 4, "frequency_cm-1": 44, "speed_km_per_s": 4.1, "lifetime_ps": 27, "percent_of_heat": 2.5}, {"branch": 3, "at": "q = (1/7, 0, 1/3)", "equivalent_wavevectors": 4, "frequency_cm-1": 96, "speed_km_per_s": 7.8, "lifetime_ps": 6.1, "percent_of_heat": 2.2}], "heat_capacity_weighted_anharmonic_linewidth_percent_of_frequency": 3.2, "cubic_forces_at_classical_thermal_displacements_percent_of_harmonic": 21, "four_phonon_percent_of_heat_carrying_phonons_scattering": 13, "tunnelling_percent_of_conductivity": null}, "structure": {"cell": {"a": 6.401, "b": 6.406, "c": 12.325}, "sites": [["Ti", "2a", 0, 0, 0], ["Ru", "2c", 0.5, 0.5, 0], ["Ru", "4i", 0, 0, 0.2483], ["Ru", "4j", 0.5, 0, 0.126], ["Ru", "4j", 0.5, 0, 0.3744], ["O", "4e", 0.3061, 0, 0], ["O", "4f", 0.1958, 0.5, 0], ["O", "8l", 0, 0.1962, 0.374], ["O", "8l", 0, 0.1973, 0.1222], ["O", "8m", 0.3018, 0, 0.2499]], "relaxed_in": "r²SCAN", "starting_structure": "an ordered model of a disordered alloy, made by putting other elements into a structure from the Materials Project or the Crystallography Open Database and relaxing it with the learned potential PET-OMat"}, "ground_state": {"method": "r²SCAN", "program": "dft", "energy_above_hull_meV_per_atom": 22, "magnetic_order": "ferrimagnetic"}, "notes_on_the_results": {"notes": ["Its phonons live so long that scattering by electrons, which is left out, may well dominate. So the conductivity may be several times too high, and fall too fast with temperature.", "The conductivity would be 16% higher without four-phonon scattering, and unchanged in the relaxation-time approximation.", "Our own correction for the longest sound waves, which phono3py's mesh samples poorly, gives 16% of the conductivity.", "A separate calculation of its harmonic spectrum, by frozen waves, found no imaginary mode at its own wavevectors.", "The remaining notes are on the crystal's structure and ground state.", "The ground state leaves out spin–orbit coupling, which is strong on Ru, and can change or remove the moments, and with them the order and any gap."]}, "run_times": {"this_property": ["Drawing of randomly displaced supercells: 2 s on 4 vCPUs (Intel Xeon).", "r²SCAN single point, 60 runs (spin-polarised): from 47 s (72 atoms, 16 k-points) to 6.0 min (120 atoms, 32 k-points) on 16 vCPUs (AMD EPYC), summing to 2.5 h.", "r²SCAN single point, 2 runs (120 atoms, 60 k-points, spin-polarised): 5.8 to 6.5 min each on 32 vCPUs (AMD EPYC).", "phono3py and FourPhonon, phonon Boltzmann transport with three-phonon scattering and randomly sampled four-phonon processes, after a fit of force constants to given forces (24 atoms, 294 three-phonon q-points): 3.9 min on 16 vCPUs (AMD EPYC).", "Together these used 48 vCPU-hours."]}}